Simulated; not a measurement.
{"title": "On bare CaO(100), TiF₄ converts the oxide: one Ca atom leaves with F ligands, and the rest of the reagent stays", "sort": "conversion", "process": "A model of a step in thermal atomic layer etching. Materials and reagents are varied systematically, so this pair needn't be a known or workable etch.", "surface": "bare CaO(100). The reacting atom is one of the top Ca atoms, chosen for its low coordination. It starts with 5 O as neighbours.", "notation": "Each energy is that of its equation's right side less the left, so it's negative where energy is released. What isn't in square brackets is a gas.", "series": [{"series": "On oxides, TiF₄ converts the oxide: a metal atom leaves with F ligands, and the rest of the reagent stays", "what_changes": "the surface", "here": "bare CaO(100)"}, {"series": "On the (100) face of a rock-salt oxide, TiF₄ converts the oxide: a metal atom leaves with F ligands, and the rest of the reagent stays", "what_changes": "the compound", "here": "CaO"}, {"series": "On bare CaO(100), a reagent converts the oxide: one Ca atom leaves with F ligands, and the rest of the reagent stays", "what_changes": "the reagent", "here": "TiF₄"}], "method": {"slab": "The slab was cut from the crystal, at r²SCAN+rVV10's lattice, as a stoichiometric and nonpolar one whose ending the learned potential PET-MAD chose. Both its sides were relaxed in r²SCAN+rVV10 before its lowest atoms were held. For this record DFT relaxed all but the 24 held atoms of the slab's 96 (Ca₄₈O₄₈), in a periodic cell of 12.19 by 12.19 Å at 67° (1.37 nm²) that is 27.5 Å high.", "dft": "Plane-wave PAW DFT in our DFT code, with a cutoff of 570 eV (around which the plane waves fade out), the Γ point alone, Gaussian smearing of 0.02 eV and a dipole correction. Each gas is one molecule in a box, at the same cutoff. Structures were converged on r²SCAN+rVV10's own forces, to 0.03 eV/Å unless a doubt says otherwise, by our optimiser, in which a learned potential only chooses the next point. Each energy is then a single point with a search for lower electronic states, magnetic ones included. The values in HSE06-D3(BJ), rev-vdW-DF2, RPBE and ωB97M-V are such single points on r²SCAN+rVV10's structures, and not those methods' own minima or saddles. RPBE has no dispersion term, so can put a state that dispersion binds, as it does a large adsorbed molecule, far too high.", "search": "Each changed surface was searched with the potential PET-MAD-S 1.6, learned from r²SCAN without spin, with D3(BJ) added, in 432 relaxations from random starts, short hot dynamics, ligands placed anew and hops of anions. Only forms in which every ligand is whole and bonded to some metal atom or the new centre, and no other metal atom has moved by over 1.6 Å, were counted. Those counts include a deeper search, from new starts and with more moves of anions, for the surface with 1 Ti in place of its Ca atom, and 2 F adsorbed. Molecules' shapes and spins were searched with the learned potential OrbMol-v2. DFT relaxed the lowest one or few of each, and its own lowest is given. A lower form may exist."}, "known_errors": ["This sort of step hasn't been checked against measurements on surfaces.", "A search with twice the effort and another seed led DFT to a form of one of the changed surfaces over 0.1 eV lower in 11 of 46 repeated cases (by up to 1.33 eV). Those repeats were made without any deeper search. On halides, slabs with 1.5 to 2.1 times the atoms changed 12 cases' energies by 0.076 eV on average (2.1% of their mean size), and by at most 0.22. VASP, on the same structures and where it found the same total moments, changed 26 cases' energies by 0.035 eV on average (1.3% of their mean size), and by at most 0.18. A finer k-mesh changed 24 cases' energies by 0.007 eV on average (0.2% of their mean size), and by at most 0.08.", "With two or more ligands on the atom, one search alone can miss a far lower form. ", "Molecules and crystals passed our check of the changes between like cases, against measured or tabulated enthalpies, which include the vibrations that these energies lack. r²SCAN+rVV10's mean errors, with their shares of the enthalpies' mean size, were 0.17 eV (5%) for 19 sublimations of halides, 0.10 eV (9%) for 13 gaseous dimers and adducts, 0.31 eV (33%) for 9 gas reactions that each exchange two to four F for Cl (half of it from InF₃ alone) and 0.33 eV (35%) for 4 reactions that form gaseous acetylacetonates. In the first two groups its values mostly lie above the enthalpies. On r²SCAN+rVV10's structures the four shares were 4, 8, 50 and 52% in HSE06-D3(BJ); 11, 10, 39 and 46% in rev-vdW-DF2; 43, 42, 41 and 53% in RPBE; 4, 5, 35 and 24% in ωB97M-V.", "Energies are electronic ones, extrapolated to no smearing, with no zero-point, thermal or entropy terms and no spin–orbit coupling. They hold for this slab and coverage, and the slab's size wasn't varied for this case.", "These are differences between minima. No barrier was calculated, nor any decomposition of the ligands, and each gas is the one written molecule, though some would condense or form larger ones.", "A conversion counts from the free reagent and the bare surface, so it includes the binding of all that stays. The merely adsorbed reagent may lie far lower, so a negative value doesn't show that the oxide is etched."], "values": [{"quantity": "energy of the conversion", "definition": "[the starting surface] + TiF₄ → [the surface with 1 Ti in place of its Ca atom, and 2 F adsorbed] + CaF₂", "eV": {"r²SCAN+rVV10": -0.1, "HSE06-D3(BJ)": -0.17, "rev-vdW-DF2": -0.08, "RPBE": -0.19, "ωB97M-V": -0.05}, "agreement": "The 4 methods with dispersion agree on the sign, and span 0.12 eV. RPBE, without dispersion, has the same sign as r²SCAN+rVV10."}], "states": {"about": "All of these are r²SCAN+rVV10's, unless a key names another method. An atom's number is its place in the cell, and a bonded neighbour is any atom within about 1.3 times the sum of the covalent radii. A slab's gap and edges are those of the whole thin slab at its k-points, surface states and underside included, so they aren't the material's own. Where a molecule has no bound empty level, its LUMO is a state of its box. The dipole is the whole cell's, and is positive where its positive end is on top. Numbers differ from state to state. Positions are those of the reacting atom, its ligands and their bonded neighbours, or of the atoms around a vacancy, with the vacuum along +z.", "each": [{"state": "the starting surface", "formula": "Ca₄₈O₄₈", "bonded_neighbours_Å": {"Ca41": "O55 2.35, O77 2.39, O81 2.39, O76 2.39, O79 2.39"}, "bonds_that_tie_it_to_the_surface_Å": {"Ca41": [2.35, 2.39, 2.39, 2.39, 2.39]}, "bader_charges_e": {"Ca41": 1.54}, "gap_eV": {"r²SCAN+rVV10": 3.33, "HSE06-D3(BJ)": 4.01}, "band_edges_from_the_vacuum_eV": {"r²SCAN+rVV10": {"highest_filled": -4.25, "lowest_empty": -0.92}, "HSE06-D3(BJ)": {"highest_filled": -4.85, "lowest_empty": -0.83}}, "dipole_e_Å": 0.01, "positions_Å": "Ca41 8.44 5.63 13.12; O55 8.44 5.63 10.77; O76 10.78 5.16 13.09; O77 8.91 7.97 13.09; O79 7.97 3.28 13.09; O81 6.09 6.09 13.09"}, {"state": "TiF₄", "formula": "TiF₄", "bonded_neighbours_Å": {"Ti1": "F4 1.75, F5 1.75, F3 1.75, F2 1.75"}, "bader_charges_e": {"Ti1": 2.42, "F5": -0.61}}, {"state": "the surface with 1 Ti in place of its Ca atom, and 2 F adsorbed", "formula": "Ca₄₇TiO₄₈F₂", "other_starts_relaxed_by_dft_lie_higher_by_eV": [0.11, 0.26, 0.26], "bonded_neighbours_Å": {"Ti96": "O78 1.88, O80 1.88, O54 1.88, O75 2.06, O76 2.06"}, "bonds_that_tie_it_to_the_surface_Å": {"Ti96": [1.88, 1.88, 1.88, 2.06, 2.06]}, "ligands'_bonds_to_metal_atoms_Å": ["F: F97–Ca44 2.19, F97–Ca45 2.24", "F: F98–Ca42 2.19, F98–Ca45 2.24"], "bader_charges_e": {"Ti96": 2.23, "F97": -0.85, "F98": -0.85, "sum over the ligands": -1.71}, "gap_eV": {"r²SCAN+rVV10": 3.38, "HSE06-D3(BJ)": 4.07}, "band_edges_from_the_vacuum_eV": {"r²SCAN+rVV10": {"highest_filled": -5.38, "lowest_empty": -2.0}, "HSE06-D3(BJ)": {"highest_filled": -6.04, "lowest_empty": -1.98}}, "dipole_e_Å": -0.85, "positions_Å": "Ca42 7.39 0.90 13.35; Ca44 3.67 6.48 13.35; Ca45 5.79 3.86 13.73; O54 8.49 5.66 10.83; O75 10.49 5.26 12.99; O76 8.89 7.66 12.99; O78 8.15 3.82 12.92; O80 6.66 6.06 12.92; Ti96 8.48 5.66 12.71; F97 4.84 5.50 14.93; F98 6.94 2.35 14.93"}, {"state": "CaF₂", "formula": "CaF₂", "bonded_neighbours_Å": {"Ca1": "F3 1.98, F2 1.98"}, "bader_charges_e": {"Ca1": 1.65, "F2": -0.82, "F3": -0.82}, "homo_lumo_gap_eV": {"r²SCAN+rVV10": 5.87, "HSE06-D3(BJ)": 6.58}, "positions_Å": "Ca1 7.65 8.35 7.59; F2 8.31 9.45 9.10; F3 7.84 6.47 6.99"}]}, "run_times": ["r²SCAN+rVV10 relaxation in our DFT code, with the learned potential PET-MAD choosing the steps, 5 runs (96 to 98 atoms): 33 to 122 s each on 16 vCPUs (AMD EPYC, Intel Xeon).", "r²SCAN+rVV10 single point in our DFT code, with a search for lower electronic states, 5 runs (96 to 98 atoms): 51 to 190 s each on 16 vCPUs (AMD EPYC, Intel Xeon, Intel Xeon 6975P-C).", "search for low forms with the learned potential PET-MAD and D3(BJ), 4 runs (97 to 98 atoms): 892 to 1,534 s each on 16 vCPUs (AMD EPYC, Intel Xeon).", "search for low forms with the learned potential PET-MAD and D3(BJ) (96 atoms): 1,881 s on 32 vCPUs (AMD EPYC).", "rev-vdW-DF2 single point in our DFT code, with a search for lower electronic states, 2 runs (96 to 98 atoms): 46 to 103 s each on 16 vCPUs (AMD EPYC, Intel Xeon 6975P-C).", "RPBE single point in our DFT code, with a search for lower electronic states, 2 runs (96 to 98 atoms): 28 to 93 s each on 16 vCPUs (AMD EPYC, Intel Xeon).", "HSE06-D3(BJ) single point in our DFT code, with a search for lower electronic states (96 atoms): 23 s on one H200.", "ωB97M-V single point in our DFT code, with a search for lower electronic states (96 atoms): 26 s on one H200.", "search for a molecule's low forms with the learned potential OrbMol-v2, 2 runs (3 to 5 atoms): 8 to 13 s each on 8 vCPUs (AMD EPYC, Intel Xeon).", "r²SCAN+rVV10 relaxation of a molecule in our DFT code, with the learned potential OrbMol-v2 choosing the steps, 2 runs (3 to 5 atoms): 17 to 35 s each on 16 vCPUs (AMD EPYC).", "r²SCAN+rVV10 single point of a molecule in our DFT code, with a search for lower electronic states, 2 runs (3 to 5 atoms): 32 to 60 s each on 8 vCPUs (AMD EPYC).", "rev-vdW-DF2 single point of a molecule in our DFT code, with a search for lower electronic states, 2 runs (3 to 5 atoms): 20 to 32 s each on 8 vCPUs (AMD EPYC).", "RPBE single point of a molecule in our DFT code, with a search for lower electronic states, 2 runs (3 to 5 atoms): 10 to 19 s each on 8 vCPUs (AMD EPYC).", "HSE06-D3(BJ) single point of a molecule in our DFT code, with a search for lower electronic states (5 atoms): 11 s on one H200.", "ωB97M-V single point of a molecule in our DFT code, with a search for lower electronic states (5 atoms): 10 s on one H200.", "HSE06-D3(BJ) single point in our DFT code, with a search for lower electronic states (98 atoms): 16 s on one H100.", "ωB97M-V single point in our DFT code, with a search for lower electronic states (98 atoms): 27 s on one H100.", "HSE06-D3(BJ) single point of a molecule in our DFT code, with a search for lower electronic states (3 atoms): 27 s on 8 vCPUs (AMD EPYC).", "ωB97M-V single point of a molecule in our DFT code, with a search for lower electronic states (3 atoms): 57 s on 8 vCPUs (AMD EPYC)."]}